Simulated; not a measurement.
{"formula": "Y5Co2Bi", "space_group": "I4/mcm", "property": "altermagnetism and spin splitting", "method": {"name": "r²SCAN", "program": "dft", "known_error": "Its classing of a given order agreed with a second analysis for all 137 antiferromagnets in our tests, so it is as sure as the calculated order and structure."}, "notes": ["The values leave out spin–orbit coupling.", "The remaining notes are on the crystal's structure and ground state.", "r²SCAN puts the magnetic metals Cr, Fe and Co too low in energy beside many of their compounds, so one that has been made can seem unstable, most of all where that element is among its competing phases.", "r²SCAN can give a metal moments that are too large, or that the real one lacks, and can choose the wrong order."], "caution": "The crystal's structure or ground state is in some doubt; see the notes after the results.", "structure": {"cell": {"a": 7.806, "c": 13.296}, "sites": [["Y", "4c", 0, 0, 0], ["Y", "16l", 0.1542, 0.6542, 0.1333], ["Co", "8h", 0.3649, 0.8649, 0], ["Bi", "4a", 0, 0, 0.25]], "relaxed_in": "r²SCAN", "starting_structure": "a calculated one, made by putting other elements into a structure from the Materials Project or the Crystallography Open Database and relaxing it with the learned potential PET-OMat"}, "values": {"is_altermagnet": false, "largest_spin_moment_within_a_sphere_μB": 1.29, "best_other_order_less_best_altermagnet_meV_per_magnetic_atom": -25}, "ground_state": {"method": "r²SCAN", "program": "dft", "energy_above_hull_meV_per_atom": 55, "magnetic_order": "antiferromagnetic"}, "notes_on_the_results": {"notes": ["In the calculated order, spins are parallel out to 2.98 Å, and opposed in half of the Co–Co pairs at 4.30 Å and in all at 6.07 Å. The real crystal's pattern can be another.", "It isn't an altermagnet, since a translation takes one spin's atoms to the other's, which makes the two spins' bands the same at every k-point. Of the orders that were searched, the best altermagnet lies 25 meV per Co higher. That compares the best order of each sort on the structure and k-points of the search's rougher runs, and so leaves out what each gains by relaxing.", "The remaining notes are on the crystal's structure and ground state.", "In its magnetic order, a distortion shifts atoms by up to 0.02 Å, which is averaged out in the structure that is given."]}}